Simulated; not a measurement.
{"formula": "Sc2Co2Sn", "space_group": "Cmmm", "property": "electric field gradients and quadrupole couplings", "method": {"name": "r²SCAN", "program": "dft", "known_error": "In our tests on 74 crystals, none a known magnet or with a U, 83 quadrupole couplings lay typically 10% from the measured ones, but small ones can be far off, and in four salts with nearly degenerate d orbitals Fe's Mössbauer splittings were mostly 1.6 to 3 times too large."}, "notes": ["The gradients are for atoms at rest. Vzz is the tensor's principal value of largest size. A coupling is the size of eQVzz/h, for the isotope's tabulated quadrupole moment Q (Stone, IAEA, INDC(NDS)-0833, 2021).", "Spin–orbit coupling is left out, which can move the gradients at and beside Sn. In our tests it moved some heavy elements' by next to nothing, and Bi's in Bi₂Se₃ by over half.", "The gradients are those of the magnetic state, whose order, uneven filling of the orbitals or slight distortion can give a site a gradient or an asymmetry that the structure's symmetry forbids. Where it makes a site's atoms differ, the largest is given. An NQR line leaves out the hyperfine field of that order, which would split it.", "The remaining notes are on the crystal's structure and ground state.", "r²SCAN puts the magnetic metals Cr, Fe and Co too low in energy beside many of their compounds, so one that has been made can seem unstable, most of all where that element is among its competing phases.", "r²SCAN can give a metal moments that are too large, or that the real one lacks, and can choose the wrong order."], "caution": "Some of these results are doubtful; see the notes after them.", "values": {"sites": {"Sc": {"Vzz_1e21_V_per_m2": -1.47, "asymmetry": 0.42, "Vzz_axis": "along c", "isotope": "45Sc", "quadrupole_coupling_size_MHz": 7.83, "highest_NQR_line_MHz": 1.65}, "Co": {"Vzz_1e21_V_per_m2": -2.32, "asymmetry": 0.75, "isotope": "59Co", "quadrupole_coupling_size_MHz": 23.6, "highest_NQR_line_MHz": 4.75}, "Sn": {"Vzz_1e21_V_per_m2": -17.8, "asymmetry": 0.3}}}, "structure": {"cell": {"a": 3.708, "b": 13.7, "c": 3.45}, "sites": [["Sc", "4i", 0, 0.1361, 0], ["Co", "4j", 0, 0.3015, 0.5], ["Sn", "2c", 0.5, 0, 0.5]], "relaxed_in": "r²SCAN", "starting_structure": "a calculated one from the Alexandria database"}, "ground_state": {"method": "r²SCAN", "program": "dft", "energy_above_hull_meV_per_atom": 62, "magnetic_order": "ferromagnetic", "kind_of_order_is_decided_in_this_method": false}, "notes_on_the_results": {"notes": ["At Co and Sn, a coarser mesh of k-points may change the gradient by up to a quarter, or by 0.04 × 10²¹ V/m² where it is small.", "The remaining notes are on the crystal's structure and ground state.", "The magnetic order is undecided, since the lowest states are too close to rank with confidence."]}, "run_times": {"this_property": ["r²SCAN single point with electric field gradients, 2 runs (5 atoms, spin-polarised): 23 s (2,160 k-points) and 1.9 min (4,352 k-points) on 16 vCPUs."]}}